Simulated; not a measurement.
{"formula": "Ba3Pu2O7", "space_group": "C2/m", "property": "relaxed structure and formation energy", "method": {"name": "r²SCAN+U (U = 1 eV on Pu)", "program": "dft", "known_error": "On 18 oxides and halides of Np and Pu in our tests, each left out of the fit of its elements' energies, it missed measured formation enthalpies by 0.04 eV per atom on average, but, partly against estimated enthalpies, it put some halides 0.05 to 0.27 too low."}, "notes": ["A learned potential took the relaxation's first steps, and DFT finished it. No distortion of lower symmetry was looked for, except any that an order of spins or orbitals brings, so the crystal may be unstable against one.", "The values with spin–orbit coupling rest on a further run, with no atom moved and the spins started along c. All the others leave it out.", "The hull is built from a list of measured and predicted phases of these elements, in the same method. Most of those were relaxed by a learned potential and then loosely by DFT, which in a few left the potential's cell as it was.", "The energies of the metals with a U, and of O₂, F₂ and Cl₂, each have a shift that is fitted to measured formation enthalpies.", "The density takes Pu's mass number as 244.", "A label such as Ba1 counts that element's sites, in the structure's order.", "The formation energy is relative to bcc Ba, Pu's fitted energy and O₂'s fitted energy.", "The moments on plutonium are the spins alone, without the orbital moment, which opposes the spin and is usually as large or larger. The real moments on plutonium, and their order, may be quite different, or they may vanish.", "Plutonium has no stable isotope, so this crystal is radioactive.", "Its gap is called direct or indirect in the zone of the magnetic cell, which is twice as large as the crystal's primitive cell and folds its bands.", "The formation energy isn't corrected for spin–orbit coupling.", "In our tests on NpO₂ and PuO₂, the gap in r²SCAN+U was 0.9 to 1.4 eV too narrow (against the measured gaps in McCleskey et al., J. Appl. Phys. 113, 013515, 2013).", "With spin–orbit coupling a gap in r²SCAN+U is usually too narrow, so it needn't be nearer the real one than the gap without.", "r²SCAN+U can choose the wrong magnetic order, or give one to a crystal that really has none."], "caution": "Some of these results are doubtful; see the notes after them.", "values": {"formation_energy_eV_per_atom": -3.269, "energy_above_hull_meV_per_atom": 25, "band_gap_eV": 1.85, "gap_is_direct": false, "least_direct_gap_eV": 1.9, "density_g_per_cm3": 7.73, "volume_Å3_per_atom": 18.12, "magnetic_order": "antiferromagnetic", "kind_of_order_is_decided_in_this_method": true, "net_moment_μB_per_formula_unit": 0.0, "band_gap_with_spin_orbit_eV": 1.61, "dimensions_of_bonding": 3, "is_polar": false, "nearest_neighbours_Å": {"Pu–O": 2.21, "Ba–O": 2.53}, "neighbours": {"Ba1": "12 O (4 at 3.09, 6 at 3.12 and 2 at 3.14 Å) [BaO₁₂ cuboctahedron]", "Ba2": "9 O (1 at 2.53 and 8 at 2.93 to 3.34 Å)", "Pu": "6 O at 2.21 Å [PuO₆ octahedron]", "O1": "2 Pu at 2.21 Å (180° apart) and 4 Ba (2 at 3.12 and 2 at 3.14 Å)", "O2": "1 Pu at 2.21 Å and 5 Ba (1 at 2.53 and 4 at 2.96 to 3.34 Å)", "O3": "2 Pu at 2.21 Å (178° apart) and 4 Ba at 2.93 to 3.12 Å"}, "shortest_distances_of_other_pairs_Å": {"Ba–Pu": 3.63}, "lowest_mixture_of_other_formulas": [{"formula": "BaPuO3", "space_group": "Pnma", "share_of_atoms": 0.833, "formation_energy_eV_per_atom": -3.381, "structure_is_from": "the Materials Project"}, {"formula": "BaO", "space_group": "Fm-3m", "share_of_atoms": 0.167, "formation_energy_eV_per_atom": -2.833, "structure_is_from": "the Materials Project"}], "energy_above_that_mixture_meV_per_atom": 21}, "structure": {"cell": {"a": 6.284, "b": 6.231, "c": 11.531, "beta": 105.58}, "sites": [["Ba", "2a", 0, 0, 0], ["Ba", "4i", 0.1764, 0, 0.3738], ["Pu", "4i", 0.399, 0, 0.8006], ["O", "2b", 0, 0.5, 0], ["O", "4i", 0.2812, 0, 0.6016], ["O", "8j", 0.1496, 0.2491, 0.8041]], "relaxed_in": "r²SCAN+U (U = 1 eV on Pu)", "before_relaxation": {"source": "a calculated one from the Alexandria database", "space_group": "I4/mmm", "cell": {"a": 4.419, "c": 22.385}, "sites": [["Ba", "2a", 0, 0, 0], ["Ba", "4e", 0, 0, 0.1866], ["Pu", "4e", 0, 0, 0.4012], ["O", "2b", 0, 0, 0.5], ["O", "4e", 0, 0, 0.3024], ["O", "8g", 0, 0.5, 0.0977]]}}, "notes_on_the_results": {"notes": ["The crystal's relaxation began in space group I4/mmm with 12 atoms in the primitive cell, and didn't keep that symmetry.", "Through its 12 O, Ba1 shares faces with 6 Ba and 8 Pu, and corners with 12 Ba. Through its 9 O, Ba2 shares faces with 5 Ba and 4 Pu, edges with 4 Ba, and corners with 8 Ba and 1 Pu. Through its 6 O, Pu shares faces with 8 Ba, and corners with 1 Ba and 5 Pu (Pu–O–Pu 178 to 180°).", "The crystal lies 25 meV per atom above another structure of this formula, one built by analogy in space group Cmcm. That structure has a formation energy of −3.294 eV per atom and 18.0 Å³ per atom, and is listed with 24 atoms in its primitive cell. On its own mesh of k-points, that structure's gap is 1.4 eV in r²SCAN+U (a full calculation may find another magnetic order, and a gap that differs by about 1 eV).", "In rougher runs, whose k-points may differ, another magnetic order lies only 1.9 meV per Pu above the one that is given, and has a gap in r²SCAN+U that is about 0.4 eV narrower.", "Occupations of the f shells' natural orbitals, out of 1 for each spin, with U = 1 eV on Pu: Pu, majority 0.99 × 4, 0.18, 0.16, 0.14 and minority 0.13, 0.12 × 2, 0.05 × 2, 0.04, 0.00. These 5f orbitals are found without spin–orbit coupling, which would mix them, so the real states are combinations of them.", "The electrons with a U may settle in several states, and this is the lowest that a search found in this cell. The orbitals with a U have less symmetry than the starting structure, and the atoms were free to follow. An order of f orbitals can distort a crystal far more here than it really does."]}, "run_times": {"relaxation_and_ground_state": ["The learned potential PET-OMat, first guess at the structure, which DFT may not use (12 atoms): 9 s on 4 vCPUs (AMD EPYC).", "r²SCAN+U single point, 11 runs (spin-polarised): from 27 s (12 atoms, 49 k-points) to 85 s (12 atoms, 48 k-points) on 4 vCPUs (Intel Xeon), summing to 7.8 min.", "r²SCAN+U single point, 10 runs (24 atoms, spin-polarised, light settings): from 8 s to 18 s (both of those: 24 k-points) on 16 vCPUs, summing to 2.1 min.", "r²SCAN+U search for the lowest filling of the orbitals, 3 runs (spin-polarised, light settings): from 35 s (24 atoms, 9 k-points) to 2.4 min (12 atoms, 25 k-points) on 4 vCPUs (Intel Xeon), summing to 3.5 min.", "r²SCAN+U relaxation (12 atoms, 49 k-points, spin-polarised, 10 steps): 6.0 min on 4 vCPUs (Intel Xeon).", "r²SCAN+U relaxation, 4 runs (spin-polarised): from 35 s (12 atoms, 48 k-points, 7 steps) to 3.0 min (24 atoms, 90 k-points, 4 steps) on 16 vCPUs, summing to 6.2 min.", "r²SCAN+U single point with band energies, 3 runs (24 atoms, spin-polarised): from 27 s (90 k-points, bands at 20 k-points) to 2.2 min (90 k-points, bands at 73 k-points) on 16 vCPUs, summing to 3.2 min.", "r²SCAN+U+SOC single point with band energies, 2 runs (24 atoms, 18 k-points): 9.1 min (bands at 12 k-points) and 42 min (with a search for the band edges over many further k-points) on 16 vCPUs (Intel Xeon).", "Together these used 18 vCPU-hours."]}}